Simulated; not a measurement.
{"formula": "InN", "space_group": "P6_3mc", "property": "relaxed structure and ground state", "method": {"name": "r²SCAN0", "program": "dft", "in_general": "The crystal is relaxed with density functional theory in a plane-wave PAW code, using r²SCAN0, a hybrid of r²SCAN with a quarter of exact exchange, with spin. DFT starts from a learned potential's guess (PET-MAD or PET-OMat) where that lies near the starting structure, and from the starting structure too where the guess goes far. A few collinear magnetic orders are tried wherever a moment survives, and the relaxation keeps the starting symmetry unless such an order lowers it. All this is at 0 K, for perfectly ordered crystals, without zero-point energy, spin–orbit coupling, a Hubbard U or long-range dispersion forces. Here r²SCAN relaxes each crystal first and searches its magnetic orders. r²SCAN0 then relaxes it again on a coarser k-mesh, and its energy is corrected to the usual mesh by the change that r²SCAN shows between the two. In HSE06, where we tested it, that leaves an error of about 2 meV per atom in an insulator, and up to 20 in a metal. Where both functionals give a crystal no moments and a gap of over 0.15 eV, and r²SCAN shows that the coarser mesh displaces its structure, that is corrected in the same way.", "caveats": ["r²SCAN0 is meant for wide gaps. In our tests, those that it put under 5 eV were 0.8 eV too wide on average."]}, "values": {"volume_Å3_per_atom": 15.23, "density_g_per_cm3": 7.02, "formation_energy_eV_per_atom": -0.101, "band_gap_eV": 1.57, "least_direct_gap_eV": 1.57, "magnetic_order": "none"}, "structure": {"cell": {"a": 3.522, "c": 5.671}, "sites": [["In", "2b", "1/3", "2/3", 0], ["N", "2b", "1/3", "2/3", 0.3799]], "relaxed_in": "r²SCAN0", "starting_structure": "a measured one from the Crystallography Open Database", "before_relaxation": {"space_group": "P6_3mc", "cell": {"a": 3.533, "c": 5.693}, "sites": [["In", "2b", "1/3", "2/3", 0], ["N", "2b", "1/3", "2/3", 0.375]]}}, "measured": ["Measured at an unlisted temperature: a = 3.533 Å and c = 5.693 Å (Juza and Hahn, Zeitschrift für anorganische und allgemeine Chemie, 1938; COD 1010169). Cells that old were often given in kX units, and so may be 0.2% too short. The relaxed volume is 1.0% smaller. In the measured cell, the relaxed fractional coordinates put every atom within 0.02 Å of its measured place."], "notes_on_the_results": {"notes": ["Relaxed InN: space group P6_3mc, 4 atoms in the primitive cell, 15.23 Å³ per atom, 7.02 g/cm³", "Neighbours: In has 4 N (3 at 2.14 and 1 at 2.15 Å) [InN₄ tetrahedron]. N has 4 In (3 at 2.14 and 1 at 2.15 Å). The shortest In–In distance is 3.49 Å.", "Formation energy: −0.101 eV per atom, from tetragonal In (space group I4/mmm) and N₂ molecules.", "Magnetism: no moments.", "r²SCAN had relaxed the crystal to 15.59 Å³ per atom.", "Band gap (r²SCAN0): 1.57 eV, direct, at Γ. On this structure r²SCAN's gap is 0.13 eV, and direct. r²SCAN0 is meant for wide gaps. In our tests, those that it put under 5 eV were 0.8 eV too wide on average."]}, "run_times": {"this_calculation": ["r²SCAN single point, 5 runs (4 atoms): from 2 s (600 k-points, light settings) to 10 s (4,332 k-points) on 4 vCPUs (Intel Xeon), summing to 26 s.", "r²SCAN relaxation (4 atoms, 847 k-points, 4 steps): 13 s on 4 vCPUs (Intel Xeon).", "r²SCAN relaxation (4 atoms, 4,332 k-points, 2 steps): 10 s on 16 vCPUs (Intel Xeon).", "r²SCAN0 relaxation (4 atoms, 486 k-points, 4 steps): 2.7 min on 16 vCPUs (Intel Xeon).", "r²SCAN single point with band energies, 3 runs (4 atoms, 486 k-points): from 3 s (bands at 3 k-points) to 6 s (bands at 174 k-points) on 4 vCPUs (Intel Xeon), summing to 12 s.", "r²SCAN0 single point (4 atoms, 320 k-points): 7 s on 16 vCPUs (Intel Xeon).", "Together these used 51 vCPU-minutes."]}}